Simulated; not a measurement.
{"series": "Ions by the loss of acac from MMe3(acac), in the gas", "what_changes": "the central atom, M", "about": "These values are gathered from the members' own records, and the series may have further members that aren't given here. A pair of members is compared in the methods that have both. The methods disagree on it if two put it in opposite orders, each by more than any stated margin, and it's otherwise too close to tell if one is within that margin. Signs are counted likewise. A percentage is null where the mean size is within the margin. Agreement between methods doesn't show that they're right.", "quantities": [{"quantity": "the threshold at 0 K of dissociative attachment, with the electron on what is lost, in eV", "methods_and_checks": ["A threshold is the least energy that an electron has to bring for the parts at rest, with no barrier or resonance calculated, and a negative one means that the step gives out energy. Single points in PySCF, in a triple-zeta basis with diffuse functions (quadruple zeta for CCSD(T)), on ωB97X-D3(BJ) structures, with a shared spin–orbit shift and, unless the value is vertical, zero-point energy. A member may never have been made. Each ion has the lowest form that any start reached. Other isomers weren't searched for, and may lie lower. Thresholds of attachment aren't checked against measurements."], "members": [{"member": "e⁻ + SiMe3(acac) → SiMe3 + acac⁻", "ωB97M-V": 1.57, "PBE0-D3(BJ)": 1.33, "r²SCAN-D4": 1.24, "B2GP-PLYP-D3(BJ)": 1.47}, {"member": "e⁻ + GeMe3(acac) → GeMe3 + acac⁻", "ωB97M-V": 0.65, "PBE0-D3(BJ)": 0.52, "r²SCAN-D4": 0.46, "B2GP-PLYP-D3(BJ)": 0.68}, {"member": "e⁻ + SnMe3(acac) → SnMe3 + acac⁻", "ωB97M-V": 0.56, "PBE0-D3(BJ)": 0.46, "r²SCAN-D4": 0.45, "B2GP-PLYP-D3(BJ)": 0.58}], "agreement": {"margin": 0.05, "all methods": {"on_each_member's_sign": {"agree": 3, "disagree": 0}, "on_each_pair's_order": {"agree": 2, "disagree": 0, "too_close_to_tell": 1}}, "PBE0-D3(BJ) against ωB97M-V": {"on_each_member's_sign": {"agree": 3, "disagree": 0}, "on_each_pair's_order": {"agree": 3, "disagree": 0}, "mean_difference": -0.157, "mean_absolute_difference_as_percent_of_the_mean_size": 16.9, "mean_absolute_difference_in_changes_between_members_as_percent_of_their_mean_size": 13.9}, "r²SCAN-D4 against ωB97M-V": {"on_each_member's_sign": {"agree": 3, "disagree": 0}, "on_each_pair's_order": {"agree": 2, "disagree": 0, "too_close_to_tell": 1}, "mean_difference": -0.21, "mean_absolute_difference_as_percent_of_the_mean_size": 22.7, "mean_absolute_difference_in_changes_between_members_as_percent_of_their_mean_size": 21.8}, "B2GP-PLYP-D3(BJ) against ωB97M-V": {"on_each_member's_sign": {"agree": 3, "disagree": 0}, "on_each_pair's_order": {"agree": 3, "disagree": 0}, "mean_difference": -0.0167, "mean_absolute_difference_as_percent_of_the_mean_size": 5.4, "mean_absolute_difference_in_changes_between_members_as_percent_of_their_mean_size": 12.9}}}, {"quantity": "the threshold at 0 K of dissociative ionisation, in eV", "methods_and_checks": ["A threshold is the least energy that an electron has to bring for the parts at rest, with no barrier or resonance calculated, and a negative one means that the step gives out energy. Single points in PySCF, in a triple-zeta basis with diffuse functions (quadruple zeta for CCSD(T)), on ωB97X-D3(BJ) structures, with a shared spin–orbit shift and, unless the value is vertical, zero-point energy. A member may never have been made. Each ion has the lowest form that any start reached. Other isomers weren't searched for, and may lie lower. The check that follows covers only the members that are marked as within it. On 16 measured thresholds of dissociative ionisation (of halomethanes, three hydrides and three carbonyls), ωB97M-V is off by a mean of 0.25 eV (2.1%), which passes the limit of 3% that was set beforehand, as do its trends."], "members": [{"member": "e⁻ + SiMe3(acac) → SiMe3⁺ + acac + 2 e⁻", "ωB97M-V": 10.33, "PBE0-D3(BJ)": 10.25, "r²SCAN-D4": 10.25, "B2GP-PLYP-D3(BJ)": 10.44}, {"member": "e⁻ + GeMe3(acac) → GeMe3⁺ + acac + 2 e⁻", "ωB97M-V": 9.6, "PBE0-D3(BJ)": 9.47, "r²SCAN-D4": 9.53, "B2GP-PLYP-D3(BJ)": 9.74}, {"member": "e⁻ + SnMe3(acac) → SnMe3⁺ + acac + 2 e⁻", "ωB97M-V": 9.58, "PBE0-D3(BJ)": 9.44, "r²SCAN-D4": 9.56, "B2GP-PLYP-D3(BJ)": 9.67}], "agreement": {"margin": 0.05, "all methods": {"on_each_member's_sign": {"agree": 3, "disagree": 0}, "on_each_pair's_order": {"agree": 2, "disagree": 0, "too_close_to_tell": 1}}, "PBE0-D3(BJ) against ωB97M-V": {"on_each_member's_sign": {"agree": 3, "disagree": 0}, "on_each_pair's_order": {"agree": 2, "disagree": 0, "too_close_to_tell": 1}, "mean_difference": -0.117, "mean_absolute_difference_as_percent_of_the_mean_size": 1.2, "mean_absolute_difference_in_changes_between_members_as_percent_of_their_mean_size": 8.0}, "r²SCAN-D4 against ωB97M-V": {"on_each_member's_sign": {"agree": 3, "disagree": 0}, "on_each_pair's_order": {"agree": 2, "disagree": 0, "too_close_to_tell": 1}, "mean_difference": -0.0567, "mean_absolute_difference_as_percent_of_the_mean_size": 0.6, "mean_absolute_difference_in_changes_between_members_as_percent_of_their_mean_size": 8.0}, "B2GP-PLYP-D3(BJ) against ωB97M-V": {"on_each_member's_sign": {"agree": 3, "disagree": 0}, "on_each_pair's_order": {"agree": 2, "disagree": 0, "too_close_to_tell": 1}, "mean_difference": 0.113, "mean_absolute_difference_as_percent_of_the_mean_size": 1.2, "mean_absolute_difference_in_changes_between_members_as_percent_of_their_mean_size": 6.7}}}, {"quantity": "the threshold at 0 K of dissociative attachment, with the electron on what remains, in eV", "methods_and_checks": ["A threshold is the least energy that an electron has to bring for the parts at rest, with no barrier or resonance calculated, and a negative one means that the step gives out energy. Single points in PySCF, in a triple-zeta basis with diffuse functions (quadruple zeta for CCSD(T)), on ωB97X-D3(BJ) structures, with a shared spin–orbit shift and, unless the value is vertical, zero-point energy. A member may never have been made. Each ion has the lowest form that any start reached. Other isomers weren't searched for, and may lie lower. Thresholds of attachment aren't checked against measurements."], "members": [{"member": "e⁻ + SiMe3(acac) → SiMe3⁻ + acac", "ωB97M-V": 3.36, "PBE0-D3(BJ)": 3.3, "r²SCAN-D4": 3.27, "B2GP-PLYP-D3(BJ)": 3.51}, {"member": "e⁻ + GeMe3(acac) → GeMe3⁻ + acac", "ωB97M-V": 2.14, "PBE0-D3(BJ)": 2.11, "r²SCAN-D4": 2.04, "B2GP-PLYP-D3(BJ)": 2.33}, {"member": "e⁻ + SnMe3(acac) → SnMe3⁻ + acac", "ωB97M-V": 1.72, "PBE0-D3(BJ)": 1.67, "r²SCAN-D4": 1.65, "B2GP-PLYP-D3(BJ)": 1.82}], "agreement": {"margin": 0.05, "all methods": {"on_each_member's_sign": {"agree": 3, "disagree": 0}, "on_each_pair's_order": {"agree": 3, "disagree": 0}}, "PBE0-D3(BJ) against ωB97M-V": {"on_each_member's_sign": {"agree": 3, "disagree": 0}, "on_each_pair's_order": {"agree": 3, "disagree": 0}, "mean_difference": -0.0467, "mean_absolute_difference_as_percent_of_the_mean_size": 1.9, "mean_absolute_difference_in_changes_between_members_as_percent_of_their_mean_size": 1.8}, "r²SCAN-D4 against ωB97M-V": {"on_each_member's_sign": {"agree": 3, "disagree": 0}, "on_each_pair's_order": {"agree": 3, "disagree": 0}, "mean_difference": -0.0867, "mean_absolute_difference_as_percent_of_the_mean_size": 3.6, "mean_absolute_difference_in_changes_between_members_as_percent_of_their_mean_size": 1.8}, "B2GP-PLYP-D3(BJ) against ωB97M-V": {"on_each_member's_sign": {"agree": 3, "disagree": 0}, "on_each_pair's_order": {"agree": 3, "disagree": 0}, "mean_difference": 0.147, "mean_absolute_difference_as_percent_of_the_mean_size": 6.1, "mean_absolute_difference_in_changes_between_members_as_percent_of_their_mean_size": 5.5}}}]}